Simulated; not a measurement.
{"formula": "LaZr3F15", "space_group": "R3m", "property": "lattice thermal conductivity", "of": {"temperature_K": 300}, "method": {"name": "the phonons' Boltzmann equation by relaxation times, with three-phonon and isotope scattering, and wave-like tunnelling between branches, on forces from r²SCAN", "program": "The DFT code and phono3py 4.13, with our own scripts for the force constants", "known_error": "In our tests near 300 K, some in PBEsol, crystals that were too anharmonic for this method or had imaginary modes came out at 0.3 to 4 times the measured value."}, "notes": ["The crystal is taken as perfectly ordered, and any mixing of its elements on one kind of site, as in a solid solution, would usually lower the conductivity, and greatly if their masses differ widely.", "An element's sites are numbered in the order in which the structure lists them.", "Wavevectors q are in the reciprocal axes of the conventional cell. After ≡ comes the shortest equivalent one.", "The remaining notes are on the crystal's structure and ground state.", "The gap of a halide in r²SCAN is typically 25 to 35% too narrow, by our tests."], "caution": "Some of these results are doubtful; see the notes after them.", "values": {"conductivity_W_per_m_K": null}, "structure": {"cell": {"a": 12.407, "c": 6.213}, "sites": [["La", "3a", 0, 0, 0.0217], ["Zr", "9b", 0.1442, 0.8558, 0.5161], ["F", "9b", 0.0741, 0.9259, 0.3107], ["F", "9b", 0.0801, 0.9199, 0.755], ["F", "9b", 0.2189, 0.7811, 0.7028], ["F", "18c", 0.0802, 0.3746, 0.2954]], "relaxed_in": "r²SCAN", "starting_structure": "a calculated one from the Open Quantum Materials Database"}, "ground_state": {"method": "r²SCAN", "program": "dft", "energy_above_hull_meV_per_atom": 23, "magnetic_order": "none"}, "notes_on_the_results": {"notes": ["The conductivity isn't settled, since the fitted force constants give imaginary phonons, among them one of 15i cm⁻¹ at q = (0, 1/2, 1) ≡ (1/2, 1/2, 0) (in the Brillouin zone of R3m), with 96% of its kinetic energy on F (55% on F2 and 29% on F1), so the crystal may be unstable at 0 K in this method, though the error from the fit or the k-points can be as large in a soft mode.", "With the imaginary modes simply left out, phono3py gives 0.92 W/(m K) at 300 K, as a mean over directions, with principal values from 0.89 to 0.99. That is by relaxation times and tunnelling, and without four-phonon scattering. It may be far off, and counts as no value. In our test in DFT, five real crystals with modes of up to 110i cm⁻¹ came out at 0.3 to 1.9 times their measured conductivities.", "Its harmonic spectrum, by frozen waves, leaves it unsettled whether any mode is imaginary. The lowest came out at 12i cm⁻¹ at q = (0, 1/2, 1) ≡ (1/2, 1/2, 0)."]}, "run_times": {"this_property": ["Drawing of randomly displaced supercells: 1 s on 4 vCPUs (AMD EPYC).", "r²SCAN single point, 62 runs: from 8 s (76 atoms, 4 k-points) to 25 s (95 atoms, 9 k-points) on 16 vCPUs, summing to 13 min.", "r²SCAN single point, 16 runs: from 12 s (57 atoms, 2 k-points) to 22 s (57 atoms, 4 k-points) on 4 vCPUs (AMD EPYC), summing to 4.3 min.", "r²SCAN DFPT permittivity and Born charges with their ground state (19 atoms, 54 k-points, further k-points of its own for the field's response): 16 s on 16 vCPUs (AMD EPYC).", "phono3py, harmonic phonons, after a fit of force constants to given forces (19 atoms, 675 q-points): 2.2 min on 16 vCPUs (AMD EPYC).", "phono3py, phonon Boltzmann transport by relaxation times with three-phonon scattering, after a fit of force constants to given forces (19 atoms, 675 q-points): 9.0 min on 16 vCPUs (AMD EPYC).", "Together these used 6.7 vCPU-hours."]}}